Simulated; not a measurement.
{"formula": "Sr4Rh3O10", "space_group": "I4/mmm", "property": "magnetic ordering temperature, exchange couplings and magnons", "method": {"name": "r²SCAN linear response, with a classical Monte Carlo", "program": "The DFT code and UppASD 6.0.2"}, "notes": ["These values belong to the calculated collinear order, which may well not be the real one, and another order would have others.", "The spins are turned slightly, with all the electrons free to relax, and the energy is mapped on E = −Σ J e·e over pairs of unit vectors, so a positive J favours parallel spins.", "The Curie–Weiss temperature is much rougher than an ordering temperature, and can have the wrong sign where couplings compete.", "A coupling's neighbours are the number of such pairs that an atom of its first site has, on average.", "An element's sites are numbered as they come in the structure.", "The remaining notes are on the crystal's structure and ground state.", "Without a U, r²SCAN can turn an insulating oxide or halide with moments into a metal.", "r²SCAN can give a metal moments that are too large, or that the real one lacks, and can choose the wrong order."], "caution": "Some of these results are doubtful; see the notes after them.", "structure": {"cell": {"a": 3.908, "c": 28.491}, "sites": [["Sr", "4e", 0, 0, 0.2976], ["Sr", "4e", 0, 0, 0.4306], ["Rh", "2a", 0, 0, 0], ["Rh", "4e", 0, 0, 0.1421], ["O", "4c", 0, 0.5, 0], ["O", "4e", 0, 0, 0.0697], ["O", "4e", 0, 0, 0.212], ["O", "8g", 0, 0.5, 0.1393]], "relaxed_in": "r²SCAN", "starting_structure": "a calculated one from the Alexandria database"}, "values": {"curie_temperature_K": 319, "mean_field_temperature_K": 654, "curie_weiss_temperature_K": 626, "model_keeps_the_order": true, "magnon_bandwidth_meV": 657, "mean_spins_with_what_they_induce_μB": {"Rh1": 1.34, "Rh2": 1.01}, "chief_couplings": [{"pair": "Rh1–Rh1", "distance_Å": 3.91, "neighbours": 4, "J_meV": 47.7}, {"pair": "Rh1–Rh1", "distance_Å": 5.53, "neighbours": 4, "J_meV": -8.5}, {"pair": "Rh2–Rh2", "distance_Å": 3.91, "neighbours": 4, "J_meV": 39.7}, {"pair": "Rh2–Rh2", "distance_Å": 5.53, "neighbours": 4, "J_meV": -8.2}, {"pair": "Rh2–Rh2", "distance_Å": 6.74, "neighbours": 4, "J_meV": 0.12}, {"pair": "Rh2–Rh2", "distance_Å": 7.82, "neighbours": 4, "J_meV": 7.0}, {"pair": "Rh1–Rh2", "distance_Å": 4.05, "neighbours": 2, "J_meV": 15.9}, {"pair": "Rh1–Rh2", "distance_Å": 5.63, "neighbours": 8, "J_meV": -3.3}]}, "ground_state": {"method": "r²SCAN", "program": "dft", "energy_above_hull_meV_per_atom": 51, "magnetic_order": "ferromagnetic", "kind_of_order_is_decided_in_this_method": false}, "notes_on_the_results": {"notes": ["An oxide or a halide without a gap is often a false metal, whose couplings can be far from the real crystal's.", "In this calculation it is a metal. The moments on O1 (0.18 μB) and O4 (0.16 μB) count as induced, and not as spins. Induced moments are by Hirshfeld's partitioning.", "All of one atom's couplings add up to: Rh1 +177, Rh2 +149 meV. The model fades them out between 12 and 24 Å, and each sum is of the faded ones, though the chief couplings are given whole.", "In the model this order is stable against every small turn, so no spiral, canting or other order lies lower. But the DFT code, with all the couplings that its k-mesh gives and none faded out, warned that the order is unstable. So it is doubtful that the order holds, though the model keeps it.", "In one direction its order has next to no stiffness, since its layers or chains are hardly coupled or since couplings cancel, and a lone layer or chain of such spins never quite orders. So the Monte Carlo's figure is only an estimate: the temperature at which the order spreads across the finite sample that was simulated, or across one of its layers. Whether and where the real crystal orders would depend on its anisotropy and on quantum fluctuations, which are left out.", "The magnons are from linear spin-wave theory without anisotropy, and the stiffness D of ħω = Dq² is 325 meV Å², the geometric mean of three principal values that run from 37 to 960. That is an exchange stiffness A of 2.0 pJ/m. But the long waves depend too much on distant couplings for that to be given as a value. The higher magnons would be broadened by the electrons' spin flips.", "The response is on a k-mesh of 392 points, with a smearing of 0.1 eV.", "A metal's distant couplings converge slowly. In our test on 142 metals of up to 16 atoms, by the force theorem, a k-mesh 1.5 times as fine, with the couplings faded out by 36 Å, changed the mean-field temperature by a median 1%. It changed those stiffnesses and magnon speeds that we would give as values by a median 3%, and one in ten by over 14%, and it reversed the order's stability against small turns in 9 of the metals.", "The remaining notes are on the crystal's structure and ground state.", "The magnetic order is undecided, since the lowest states are too close to rank with confidence.", "The ground state leaves out spin–orbit coupling, which is strong on Rh, and can change or remove the moments, and with them the order and any gap."]}, "run_times": {"this_property": ["r²SCAN single point (17 atoms, 81 k-points, spin-polarised, light settings): 20 s on 4 vCPUs (Intel Xeon).", "r²SCAN single point with exchange couplings (17 atoms, 392 k-points, spin-polarised): 14 min on 8 vCPUs (Intel Xeon).", "UppASD, classical Heisenberg Monte Carlo temperature scan with the model's ground state and spin waves (3 spins and 1,196 couplings per cell, supercells of some thousands of spins): 9.1 min on 2 vCPUs (AMD EPYC).", "Together these used 2.2 vCPU-hours."]}}